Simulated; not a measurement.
{"material": "SrHf₀.₂₅Ti₀.₇₅O₃/La₀.₅Bi₀.₅ScO₃ on BaTiO₃(001)", "family": "junctions of perovskite oxides", "design": {"substrate": "BaTiO3", "face": "001", "first": "SrHf0.25Ti0.75O3", "second": "La0.5Bi0.5ScO3"}, "junction": "SrHf₀.₂₅Ti₀.₇₅O₃/La₀.₅Bi₀.₅ScO₃ on BaTiO₃(001)", "structure": "perovskite", "substrate": "BaTiO₃", "face": "(001)", "method": {"program": "dft", "version": "0.2.0 for most permittivities and relaxations of superlattices", "settings": "PAW at 520 eV. Each layer is relaxed in r²SCAN as a strained bulk crystal. Its band edges are those of a dielectric-dependent hybrid, which is PBE0 with its share of exact exchange set once to the inverse of the layer's electronic permittivity in r²SCAN. r²SCAN adds the shifts from a finer k-mesh and from spin–orbit coupling. The potentials at the atoms of an r²SCAN superlattice line up the two layers, whose middles are held while the interfaces relax, and the barriers are the mean of its two interfaces'."}, "check_against_measurements": {"summary": "The barrier for holes was compared with five measured junctions (Schafranek et al., 2011; Treske et al., 2015; Baniecki et al., 2017; Kim et al., 2019; Hoffmann et al., 2026), which are too few for a verdict. Two of the five are photoemission values that their authors think 0.3 and 0.4 eV too small, and two more junctions were left out since laboratories disagree. Its mean error was 0.58 eV in a value, more than the measured values' mean size of 0.34 eV, and 0.43 eV in a change between two junctions, which beats predicting no change (0.73 eV) only through one of the five. Two barriers calculated as 1.1 eV were measured as 0.16 and 0.30 eV, and one calculated as −0.54 eV as 0.15 eV. HSE06, which hadn't been chosen beforehand, did better on the same five, with 0.37 eV in a value and 0.16 eV in a change. The barrier for electrons did worse than predicting no change, with a mean error of 1.2 eV on six junctions, whose values were derived from valence offsets and gaps, or from tunnelling fits that their authors call underestimates (Kim et al., 2017 and 2019; Cho et al., 2021). Alloys and the gaps are unchecked.", "properties": {"barrier for holes": {"bar": "missed, with too few cases, an error in a change of 0.43 eV, against a bar of 0.35 and 0.73 for predicting no change, and an error in a value of 0.58 eV, against a bar of 0.17", "least_change_taken_as_resolved": "0.75 eV"}}, "failed": {"barrier for electrons": "an error in a change of 0.83 eV, against a bar of 0.13 and 0.27 for predicting no change"}}, "warnings": "An alloy is one small ordered cell, the interfaces are undoped, and the atoms don't vibrate. Whether a layer could be grown, or would relax its strain, separate or take another structure, is untested. Each bulk layer keeps a centre of inversion, so a ferroelectric is calculated unpolarised. The superlattice's free planes can polarise. In five junctions with a titanate, barring their moves in the plane changed the r²SCAN line-up by up to 0.05 eV. Relaxed in the DFT code's r²SCAN, eleven alloys' lattice constants lay from 0.1% below to 0.8% above the interpolated ones, so an alloy's strains can be out by that much. Two B cations in equal amounts are in rock-salt order, whose gap may be far from a random alloy's. The layers share an AO plane at one interface and a BO₂ plane at the other, and the barriers are the mean of the two. Those planes leave no charge even where the cations' valences differ, so any electron gas is left out.", "definitions": "The barrier for electrons is the second layer's conduction edge less the first's, and that for holes is the first's valence edge less the second's. Of the four methods, the last is the result, and the only one that the check against measurements speaks of. The substrate only sets the lattice in the plane. Strain is positive under tension, against a lattice that in an alloy is interpolated linearly between calculated ones.", "barriers_from_the_first_layer_into_the_second_eV": {"r²SCAN": {"electrons": 1.664, "holes": -0.524}, "HSE06": {"electrons": 1.527, "holes": -0.765}, "dielectric-dependent hybrid": {"electrons": 1.534, "holes": -0.73}, "that hybrid with spin–orbit coupling": {"electrons": 0.864, "holes": -0.733}}, "calculated_alignment": "staggered (type II)", "layers": [{"material": "SrHf₀.₂₅Ti₀.₇₅O₃", "is_an_ordered_model_of_an_alloy": true, "strains_along_the_cell_vectors_in_the_plane_percent": [1.09, 1.09], "principal_strains_in_the_plane_percent": [1.09, 1.09], "strain_along_the_growth_percent": -0.34, "mean_bonds_A": {"Hf–O": 2.063, "Ti–O": 1.977}, "mean_B_O_B_angles_degrees": {"in the plane": 168.3, "across the plane": 169.3}, "electronic_permittivity_r2scan": 5.2, "share_of_exact_exchange": 0.192, "orbitals_of_the_edges_r2scan": {"valence": {"O 2p": 0.996}, "conduction": {"O 2p": 0.006, "Ti 3d": 0.992}}, "gap_eV": {"r²SCAN": 2.374, "HSE06": 3.476, "dielectric-dependent hybrid": 3.687, "that hybrid with spin–orbit coupling": 3.686}, "structure_before_relaxing_A": {"symbols": ["O", "O", "O", "O", "O", "O", "O", "O", "O", "O", "O", "O", "Hf", "Ti", "Ti", "Ti", "Sr", "Sr", "Sr", "Sr"], "cell": [[5.649, 0.0, 0.0], [0.0, 5.649, 0.0], [0.0, 0.0, 7.850692]], "positions": [[1.271025, 1.553475, -0.196283], [4.095525, 1.271025, 0.196283], [1.553475, 4.377975, -0.196283], [4.377975, 4.095525, 0.196283], [0.282428, 0.0, 1.962673], [2.542072, 2.8245, 1.962673], [1.271025, 1.553475, 4.121629], [4.095525, 1.271025, 3.729063], [1.553475, 4.377975, 4.121629], [4.377975, 4.095525, 3.729063], [-0.282428, 0.0, 5.888019], [3.106928, 2.8245, 5.888019], [0.0, 0.0, 0.0], [2.8245, 2.8245, 0.0], [0.0, 0.0, 3.925346], [2.8245, 2.8245, 3.925346], [2.8245, 0.0, 1.962673], [0.0, 2.8245, 1.962673], [2.8245, 0.0, 5.888019], [0.0, 2.8245, 5.888019]]}, "structure_after_relaxing_A": {"symbols": ["O", "O", "O", "O", "O", "O", "O", "O", "O", "O", "O", "O", "Hf", "Ti", "Ti", "Ti", "Sr", "Sr", "Sr", "Sr"], "cell": [[5.649, 0.0, 0.0], [0.0, 5.649, 0.0], [0.003744, -0.020883, 7.874952]], "positions": [[1.275303, 1.61058, 7.742726], [4.016857, 1.270208, 0.124786], [1.635888, 4.357908, 7.750166], [4.377441, 4.017536, 0.132226], [0.192079, 0.007913, 2.03518], [2.648638, 2.828343, 1.986785], [1.434104, 1.385019, 4.061703], [4.256602, 1.42216, 3.817762], [1.396142, 4.205956, 4.05719], [4.21864, 4.243097, 3.813249], [5.460665, -0.028796, 5.839772], [3.004106, 2.799774, 5.888167], [-0.0, 0.0, -0.0], [2.8245, 2.8245, -0.0], [0.001872, -0.010442, 3.937476], [2.826372, 2.814058, 3.937476], [2.819367, -0.033863, 2.029511], [0.008308, 2.796886, 2.030981], [2.833377, 0.01298, 5.84544], [-0.004563, 2.831231, 5.843971]]}}, {"material": "La₀.₅Bi₀.₅ScO₃", "is_an_ordered_model_of_an_alloy": true, "strains_along_the_cell_vectors_in_the_plane_percent": [-1.15, -1.15], "principal_strains_in_the_plane_percent": [-1.15, -1.15], "strain_along_the_growth_percent": 1.2, "mean_bonds_A": {"Sc–O": 2.104}, "mean_B_O_B_angles_degrees": {"in the plane": 145.7, "across the plane": 147.7}, "electronic_permittivity_r2scan": 5.33, "share_of_exact_exchange": 0.188, "orbitals_of_the_edges_r2scan": {"valence": {"O 2p": 0.794, "La 5d": 0.007, "La 4f": 0.01, "Bi 6s": 0.169, "Bi 6p": 0.013}, "conduction": {"O 2s": 0.06, "O 2p": 0.147, "Sc 3d": 0.206, "La 5d": 0.021, "La 4f": 0.029, "Bi 6p": 0.523}}, "gap_eV": {"r²SCAN": 3.515, "HSE06": 4.238, "dielectric-dependent hybrid": 4.491, "that hybrid with spin–orbit coupling": 3.818}, "structure_before_relaxing_A": {"symbols": ["O", "O", "O", "O", "O", "O", "O", "O", "O", "O", "O", "O", "Sc", "Sc", "Sc", "Sc", "La", "Bi", "La", "Bi"], "cell": [[5.649, 0.0, 0.0], [0.0, 5.649, 0.0], [0.0, 0.0, 8.138524]], "positions": [[1.271025, 1.553475, -0.203469], [4.095525, 1.271025, 0.203469], [1.553475, 4.377975, -0.203469], [4.377975, 4.095525, 0.203469], [0.282442, 0.0, 2.034631], [2.542058, 2.8245, 2.034631], [1.271025, 1.553475, 4.272731], [4.095525, 1.271025, 3.865793], [1.553475, 4.377975, 4.272731], [4.377975, 4.095525, 3.865793], [-0.282442, 0.0, 6.103893], [3.106942, 2.8245, 6.103893], [0.0, 0.0, 0.0], [2.8245, 2.8245, 0.0], [0.0, 0.0, 4.069262], [2.8245, 2.8245, 4.069262], [2.8245, 0.0, 2.034631], [0.0, 2.8245, 2.034631], [2.8245, 0.0, 6.103893], [0.0, 2.8245, 6.103893]]}, "structure_after_relaxing_A": {"symbols": ["O", "O", "O", "O", "O", "O", "O", "O", "O", "O", "O", "O", "Sc", "Sc", "Sc", "Sc", "La", "Bi", "La", "Bi"], "cell": [[5.649, 0.0, 0.0], [0.0, 5.649, 0.0], [0.0, 0.0, 8.178789]], "positions": [[1.118197, 1.71002, 7.672918], [3.901889, 1.090097, 0.34465], [1.747111, 4.558903, 7.834139], [4.530803, 3.93898, 0.505871], [0.522421, 0.184051, 2.044697], [2.205433, 2.953423, 2.044697], [1.118197, 1.71002, 4.595265], [3.901889, 1.090097, 3.744745], [1.747111, 4.558903, 4.434044], [4.530803, 3.93898, 3.583523], [5.126579, -0.184051, 6.134092], [3.443567, 2.695577, 6.134092], [-0.0, 0.0, 0.0], [2.8245, 2.8245, 0.0], [-0.0, 0.0, 4.089394], [2.8245, 2.8245, 4.089394], [2.866911, -0.220843, 2.044697], [-0.058425, 2.639852, 2.044697], [2.782089, 0.220843, 6.134092], [0.058425, 3.009148, 6.134092]]}}], "superlattice": {"thicknesses_A": {"La₀.₅Bi₀.₅ScO₃": 22.5, "SrHf₀.₂₅Ti₀.₇₅O₃": 25.6}, "atoms_held": [1, 3, 6, 8, 11, 14, 17, 20, 23, 26, 29, 31, 34, 36, 39, 42, 45, 48, 51, 53, 56, 59, 63, 66, 70, 73, 76, 79, 82, 85, 89, 92, 95, 98, 102, 105, 108, 111, 115, 118], "structure_before_relaxing_A": {"symbols": ["O", "O", "O", "O", "O", "O", "O", "O", "O", "O", "O", "O", "O", "O", "O", "O", "O", "O", "O", "O", "O", "O", "O", "O", "O", "O", "O", "O", "O", "O", "O", "O", "O", "Sc", "Sc", "Sc", "Sc", "Sc", "Sc", "Sc", "Sc", "Sc", "Sc", "Sc", "La", "La", "La", "Bi", "Bi", "Bi", "La", "La", "Bi", "Bi", "Bi", "O", "O", "O", "O", "O", "O", "O", "O", "O", "O", "O", "O", "O", "O", "O", "O", "O", "O", "O", "O", "O", "O", "O", "O", "O", "O", "O", "O", "O", "O", "O", "O", "O", "O", "O", "O", "O", "O", "O", "Hf", "Hf", "Hf", "Ti", "Ti", "Ti", "Ti", "Ti", "Ti", "Ti", "Ti", "Ti", "Ti", "Sr", "Sr", "Sr", "Sr", "Sr", "Sr", "Sr", "Sr", "Sr", "Sr", "Sr", "Sr", "Sr"], "cell": [[5.649, 0.0, 0.0], [0.0, 5.649, 0.0], [0.012168, -0.06787, 48.085264]], "positions": [[1.130365, 1.64215, 47.579393], [1.118197, 1.71002, 7.672918], [1.118197, 1.71002, 15.851707], [3.901889, 1.090097, 8.523439], [3.901889, 1.090097, 16.702228], [1.759279, 4.491033, 47.740614], [1.747111, 4.558903, 7.834139], [1.747111, 4.558903, 16.012928], [4.530803, 3.93898, 8.68466], [4.530803, 3.93898, 16.863449], [0.522421, 0.184051, 2.044697], [0.522421, 0.184051, 10.223486], [0.522421, 0.184051, 18.402275], [2.205433, 2.953423, 2.044697], [2.205433, 2.953423, 10.223486], [2.205433, 2.953423, 18.402275], [1.118197, 1.71002, 4.595265], [1.118197, 1.71002, 12.774054], [1.118197, 1.71002, 20.952843], [3.901889, 1.090097, 3.744745], [3.901889, 1.090097, 11.923534], [3.901889, 1.090097, 20.102323], [1.747111, 4.558903, 4.434044], [1.747111, 4.558903, 12.612833], [1.747111, 4.558903, 20.791622], [4.530803, 3.93898, 3.583523], [4.530803, 3.93898, 11.762312], [4.530803, 3.93898, 19.941101], [5.126579, 5.464949, 6.134092], [5.126579, 5.464949, 14.312881], [3.443567, 2.695577, 6.134092], [3.443567, 2.695577, 14.312881], [3.443567, 2.695577, 22.49167], [-0.0, -0.0, 0.0], [5.649, -0.0, 8.178789], [5.649, -0.0, 16.357578], [2.8245, 2.8245, 8.178789], [2.8245, 2.8245, 16.357578], [5.649, -0.0, 4.089394], [5.649, -0.0, 12.268183], [5.649, -0.0, 20.446972], [2.8245, 2.8245, 4.089394], [2.8245, 2.8245, 12.268183], [2.8245, 2.8245, 20.446972], [2.866911, 5.428157, 2.044697], [2.866911, 5.428157, 10.223486], [2.866911, 5.428157, 18.402275], [5.590575, 2.639852, 2.044697], [5.590575, 2.639852, 10.223486], [5.590575, 2.639852, 18.402275], [2.782089, 0.220843, 6.134092], [2.782089, 0.220843, 14.312881], [0.058425, 3.009148, 6.134092], [0.058425, 3.009148, 14.312881], [0.058425, 3.009148, 22.49167], [1.272495, 1.626242, 24.328182], [1.276239, 1.60536, 32.203134], [1.279983, 1.584477, 40.078086], [4.017793, 1.264988, 24.585194], [4.021537, 1.244104, 32.460146], [4.025281, 1.223222, 40.335098], [4.016857, 1.270208, 0.124786], [1.63308, 4.373571, 24.335622], [1.636824, 4.352688, 32.210574], [1.640568, 4.331804, 40.085526], [4.378377, 4.012315, 24.592634], [4.382121, 3.991433, 32.467586], [4.385865, 3.970549, 40.342538], [4.377441, 4.017536, 0.132226], [0.193015, 0.002692, 26.495588], [0.196759, -0.018191, 34.37054], [0.200503, -0.039074, 42.245492], [2.649574, 2.823122, 26.447193], [2.653318, 2.80224, 34.322145], [2.657062, 2.781356, 42.197097], [1.43504, 1.379799, 28.522111], [1.438784, 1.358916, 36.397063], [1.442528, 1.338033, 44.272015], [4.257538, 1.41694, 28.27817], [4.261282, 1.396057, 36.153122], [4.265026, 1.375174, 44.028074], [1.397078, 4.200735, 28.517598], [1.400822, 4.179852, 36.39255], [1.404566, 4.15897, 44.267502], [4.219576, 4.237876, 28.273657], [4.22332, 4.216993, 36.148609], [4.227064, 4.19611, 44.023561], [5.457857, -0.013133, 22.425228], [5.461601, -0.034016, 30.30018], [5.465345, 5.5941, 38.175132], [5.469089, 5.573218, 46.050084], [3.005042, 2.794554, 30.348575], [3.008786, 2.773671, 38.223527], [3.01253, 2.752788, 46.098479], [5.649936, -0.005221, 24.460408], [5.65368, -0.026104, 32.33536], [5.657424, -0.046987, 40.210312], [2.825436, 2.81928, 24.460408], [2.82918, 2.798396, 32.33536], [2.832924, 2.777514, 40.210312], [2.8245, 2.8245, 0.0], [5.651808, -0.015662, 28.397884], [5.655552, -0.036545, 36.272836], [5.659296, -0.057428, 44.147788], [2.827308, 2.808838, 28.397884], [2.831052, 2.787955, 36.272836], [2.834796, 2.767072, 44.147788], [2.820303, 5.609916, 26.489919], [2.824047, 5.589033, 34.364871], [2.827791, 5.568151, 42.239823], [0.009244, 2.791666, 26.491389], [0.012988, 2.770782, 34.366341], [0.016732, 2.7499, 42.241293], [2.830569, 0.028642, 22.430896], [2.834313, 0.007759, 30.305848], [2.838057, -0.013124, 38.1808], [2.841801, -0.034007, 46.055752], [5.645373, 2.82601, 30.304379], [5.649117, 2.805128, 38.179331], [5.652861, 2.784244, 46.054283]]}, "structure_after_relaxing_A": {"symbols": ["O", "O", "O", "O", "O", "O", "O", "O", "O", "O", "O", "O", "O", "O", "O", "O", "O", "O", "O", "O", "O", "O", "O", "O", "O", "O", "O", "O", "O", "O", "O", "O", "O", "Sc", "Sc", "Sc", "Sc", "Sc", "Sc", "Sc", "Sc", "Sc", "Sc", "Sc", "La", "La", "La", "Bi", "Bi", "Bi", "La", "La", "Bi", "Bi", "Bi", "O", "O", "O", "O", "O", "O", "O", "O", "O", "O", "O", "O", "O", "O", "O", "O", "O", "O", "O", "O", "O", "O", "O", "O", "O", "O", "O", "O", "O", "O", "O", "O", "O", "O", "O", "O", "O", "O", "O", "Hf", "Hf", "Hf", "Ti", "Ti", "Ti", "Ti", "Ti", "Ti", "Ti", "Ti", "Ti", "Ti", "Sr", "Sr", "Sr", "Sr", "Sr", "Sr", "Sr", "Sr", "Sr", "Sr", "Sr", "Sr", "Sr"], "cell": [[5.649, 0.0, 0.0], [0.0, 5.649, 0.0], [0.012168, -0.06787, 48.085264]], "positions": [[1.291323, 1.601838, 47.823844], [1.118197, 1.71002, 7.672918], [1.103456, 1.717775, 15.855203], [3.901889, 1.090097, 8.523439], [3.885918, 1.087935, 16.681492], [1.745985, 4.371622, 47.893999], [1.747111, 4.558903, 7.834139], [1.730288, 4.559902, 16.010936], [4.530803, 3.93898, 8.68466], [4.494963, 3.968078, 16.908434], [0.4956, 0.186439, 2.050651], [0.522421, 0.184051, 10.223486], [0.490766, 0.239895, 18.370439], [2.286744, 2.923634, 1.983804], [2.205433, 2.953423, 10.223486], [2.227617, 2.925472, 18.389149], [1.130937, 1.704482, 4.593814], [1.118197, 1.71002, 12.774054], [1.016616, 1.786029, 20.794092], [3.926596, 1.110826, 3.692177], [3.901889, 1.090097, 11.923534], [3.903984, 1.095354, 20.078052], [1.767301, 4.574026, 4.379472], [1.747111, 4.558903, 12.612833], [1.75529, 4.58778, 20.636355], [4.518038, 3.949373, 3.538496], [4.530803, 3.93898, 11.762312], [4.620442, 3.848056, 20.202718], [5.124631, 5.471458, 6.12409], [5.126579, 5.464949, 14.312881], [3.4471, 2.686755, 6.117751], [3.443567, 2.695577, 14.312881], [3.285062, 2.790482, 22.512036], [0.036499, -0.007511, 0.033882], [5.649, 0.0, 8.178789], [5.624232, -0.008036, 16.334223], [2.8245, 2.8245, 8.178789], [2.835537, 2.832583, 16.355841], [5.645167, -0.006225, 4.077467], [5.649, 0.0, 12.268183], [5.683735, 0.029841, 20.400345], [2.825661, 2.827281, 4.046974], [2.8245, 2.8245, 12.268183], [2.748248, 2.812822, 20.449961], [2.856701, 5.441152, 2.008987], [2.866911, 5.428157, 10.223486], [2.850048, 5.436921, 18.393708], [5.533462, 2.631861, 1.957143], [5.590575, 2.639852, 10.223486], [5.633976, 2.577622, 18.448788], [2.775999, 0.217635, 6.118897], [2.782089, 0.220843, 14.312881], [0.056505, 2.986635, 6.122401], [0.058425, 3.009148, 14.312881], [-0.170396, 3.11839, 22.276914], [1.352504, 1.585848, 24.239593], [1.276239, 1.60536, 32.203134], [1.291277, 1.575306, 40.079142], [4.078628, 1.309389, 24.70743], [4.021537, 1.244104, 32.460146], [4.03849, 1.241868, 40.345199], [4.011929, 1.282748, 0.352583], [1.636532, 4.359765, 24.315608], [1.636824, 4.352688, 32.210574], [1.628852, 4.320403, 40.081739], [4.35182, 4.070338, 24.75628], [4.382121, 3.991433, 32.467586], [4.366829, 3.986416, 40.34899], [4.432474, 3.985182, 0.412148], [0.27833, 0.067589, 26.510172], [0.196759, -0.018191, 34.37054], [0.220277, -0.077828, 42.264779], [2.580169, 2.836043, 26.458726], [2.653318, 2.80224, 34.322145], [2.631233, 2.759179, 42.211883], [1.4537, 1.425137, 28.57552], [1.438784, 1.358916, 36.397063], [1.392438, 1.34692, 44.332415], [4.227431, 1.447306, 28.26286], [4.261282, 1.396057, 36.153122], [4.25412, 1.335784, 44.018942], [1.398832, 4.242071, 28.554031], [1.400822, 4.179852, 36.39255], [1.459748, 4.1556, 44.319218], [4.263156, 4.261852, 28.248967], [4.22332, 4.216993, 36.148609], [4.224634, 4.147838, 43.995621], [5.288989, -0.221523, 22.452039], [5.445792, 0.013969, 30.30092], [5.465345, 5.5941, 38.175132], [5.386349, 5.506035, 46.071001], [3.028571, 2.829095, 30.357395], [3.008786, 2.773671, 38.223527], [3.1204, 2.740624, 46.142893], [5.647284, 0.028194, 24.47332], [5.65368, -0.026104, 32.33536], [5.656165, -0.034498, 40.230931], [2.830633, 2.850173, 24.531085], [2.82918, 2.798396, 32.33536], [2.829923, 2.792816, 40.205089], [2.730754, 2.812385, -0.035231], [5.66813, -0.145245, 28.396715], [5.655552, -0.036545, 36.272836], [5.64575, 0.084618, 44.206099], [2.822992, 2.682982, 28.421386], [2.831052, 2.787955, 36.272836], [2.843764, 2.903682, 44.138739], [2.843613, 5.560714, 26.49105], [2.824047, 5.589033, 34.364871], [2.820471, 5.632896, 42.241185], [-0.001593, 2.74075, 26.488023], [0.012988, 2.770782, 34.366341], [0.019938, 2.806332, 42.24259], [2.779424, 0.178085, 22.485737], [2.846222, -0.045586, 30.320688], [2.838057, -0.013124, 38.1808], [2.833678, 0.056506, 46.06147], [5.639555, 2.774346, 30.317573], [5.649117, 2.805128, 38.179331], [5.649961, 2.884021, 46.068008]]}}, "run_times": ["r²SCAN relaxation of a strained layer in the DFT code, 4 runs (20 atoms): 35 to 87 s each on 16 vCPUs (AMD EPYC, Intel Xeon).", "r²SCAN bands and permittivity of a strained layer in the DFT code, 2 runs (20 atoms): 154 to 261 s each on 16 vCPUs (Intel Xeon).", "r²SCAN, HSE06, dielectric-dependent hybrid and spin–orbit levels of a strained layer in the DFT code, 2 runs (20 atoms): 151 to 346 s each on 16 vCPUs (AMD EPYC, Intel Xeon).", "r²SCAN relaxation of the superlattice (120 atoms): 476 s on 16 vCPUs (AMD EPYC)."]}